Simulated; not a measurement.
{"formula": "Ac4RhIr2", "space_group": "C2/m", "property": "Mössbauer parameters", "of": {"nucleus": "193Ir"}, "method": {"name": "r²SCAN", "program": "dft", "known_error": "These runs use's own PAW data, which differ from the ground state's."}, "notes": ["Spin–orbit coupling is left out, which can move the gradients at and beside Ir. In our tests it moved some heavy elements' by next to nothing, and Bi's in Bi₂Se₃ by over half."], "values": {"sites": {"Ir": {"isomer_shift_mm_per_s": 2.84, "quadrupole_splitting_mm_per_s": -2.6, "Vzz_1e21_V_per_m2": -16.8, "asymmetry": 0.07, "Vzz_axis": "towards a neighbouring Rh"}}}, "structure": {"cell": {"a": 15.002, "b": 4.491, "c": 7.632, "beta": 120.46}, "sites": [["Ac", "4i", 0.1349, 0, 0.7993], ["Ac", "4i", 0.3739, 0, 0.706], ["Rh", "2a", 0, 0, 0], ["Ir", "4i", 0.2409, 0, 0.2399]], "relaxed_in": "r²SCAN", "starting_structure": "a calculated one from the Alexandria database"}, "ground_state": {"method": "r²SCAN", "program": "dft", "energy_above_hull_meV_per_atom": 6, "magnetic_order": "none"}, "notes_on_the_results": {"notes": ["The parameters are for atoms at rest. Velocities are for the γ ray of 73 keV. The splitting has the sign of eQVzz, for the ground level's tabulated quadrupole moment Q of +751 mb (Stone, IAEA, INDC(NDS)-0833, 2021).", "By Löwdin's projections in the DFT code, Ir's d orbitals hold 8.10 electrons, and dxy + dx²−y² − (dxz + dyz)/2 − dz² is +0.04, with z along the axis of Vzz. These counts move charge from anions to cations, so they compare only between sites with like neighbours, and to about 0.03 electron. A positive imbalance makes Vzz more positive, but uneven p orbitals, which aren't counted, often outweigh it.", "The isomer shift is against Ir metal, from the density at the nucleus by a straight line that is fitted to the measured shifts of 7 sites. So few sites make the known error itself unsure, and five of them are complex ions, which we calculated in salts of our own choice."]}, "run_times": {"this_property": ["r²SCAN single point with electric field gradients (7 atoms, 1,980 k-points): 26 s on 16 vCPUs (AMD EPYC).", "r²SCAN single point with electric field gradients on a coarser k-mesh as a check (7 atoms, 960 k-points): 1.8 min on 4 vCPUs (Intel Xeon).", "r²SCAN single point (7 atoms, 384 k-points): 90 s on 4 vCPUs (Intel Xeon).", "Together these used 20 vCPU-minutes."]}}